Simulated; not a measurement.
{"formula": "Sr2CaPd2", "space_group": "Immm", "property": "electric field gradients and quadrupole couplings", "method": {"name": "r²SCAN", "program": "our DFT code", "known_error": "In our tests on 74 crystals, 83 quadrupole couplings of various elements lay typically 10% from the measured ones, and within 25% four times in five, though small ones can be far off."}, "notes": ["The gradients are for atoms at rest. Vzz is the tensor's principal value of largest size. A coupling is the size of eQVzz/h, for the isotope's tabulated quadrupole moment Q (Stone, IAEA, INDC(NDS)-0833, 2021).", "The gradient at Pd is what is left of large parts that cancel. In our repeats of gradients over 0.3 × 10²¹ V/m² that passed our other checks, our DFT code's and VASP's sizes differed by over a quarter at 3 of 36 sites of Pd and 12 of 55 of Pt."], "caution": "Some of these results are doubtful; see the notes after them.", "values": {"sites": {"Sr": {"Vzz_1e21_V_per_m2": 1.7, "asymmetry": 0.49, "isotope": "87Sr", "quadrupole_coupling_size_MHz": 12.5, "highest_NQR_line_MHz": 2.05}, "Ca": {"Vzz_1e21_V_per_m2": 4.86, "asymmetry": 0.42, "Vzz_axis": "along c", "isotope": "43Ca", "quadrupole_coupling_size_MHz": 4.79, "highest_NQR_line_MHz": 1.01}, "Pd": {"Vzz_1e21_V_per_m2": 6.96, "asymmetry": 0.77, "isotope": "105Pd", "quadrupole_coupling_size_MHz": 111, "highest_NQR_line_MHz": 30.5}}}, "structure": {"cell": {"a": 4.292, "b": 6.839, "c": 10.003}, "sites": [["Sr", "4i", 0, 0, 0.3083], ["Ca", "2b", 0, 0.5, 0.5], ["Pd", "4g", 0, 0.2967, 0]], "relaxed_in": "r²SCAN", "starting_structure": "a calculated one from the Alexandria database"}, "ground_state": {"method": "r²SCAN", "program": "our DFT code", "energy_above_hull_meV_per_atom": 42, "magnetic_order": "none"}, "notes_on_the_results": {"notes": ["At Sr and Pd, a coarser mesh of k-points may change the gradient by up to a quarter, or by 0.04 × 10²¹ V/m² where it is small."]}, "run_times": {"this_property": ["Our DFT code, r²SCAN single point with electric field gradients (5 atoms, 2,560 k-points): 10 s on 16 vCPUs (AMD EPYC).", "Our DFT code, r²SCAN single point with electric field gradients (5 atoms, 1,536 k-points): 24 s on 4 vCPUs (AMD EPYC).", "Together these used 4.3 vCPU-minutes."]}}